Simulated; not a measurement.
{"material": "amorphous SiO₂/largely crystalline HfO₂ with an oxide layer of 50% In and 50% Nd", "family": "dipole layers between amorphous silica and largely crystalline hafnia", "design": {"dopant": "Nd", "codopant": "In", "share": 50}, "added_cations_1e14_per_cm2": {"In": 3.63, "Nd": 3.63}, "method": "Learned potentials made this structure. NEP89 quenched the two films, and PET-MAD relaxed them, and then, with every mass set to 25 u, melted the middle of the stack at 5000 K, held it at 3200 K for 4.5 ps, cooled it to 1400 K in 9 ps and then to 100 K, and relaxed it. r²SCAN in our DFT code at 500 eV (PAW, Γ point, dipole correction) then relaxed it for up to 12 steps, towards 0.12 eV/Å. Atoms tagged 0 stayed where the potentials put them, and those tagged 2 moved as one body. The undoped stacks' and crystalline oxides' values were calculated beforehand in our DFT code, with the same PAW files. A threshold shift is the vacuum step of a blank, which is the same stack with a layer of HfO₂, less this stack's. The learned potential is poor for open 4f shells, so it melted La in place of Nd, and only the DFT relaxation tells the two apart. There Nd is trivalent, with its 4f electrons held in the core, so their levels are left out of the gap.", "check_against_measurements": "This method missed its check: for six elements, differences between mean shifts were 0.32 V off, where 0.25 was allowed and predicting no change gives 0.44. That supports a large change's direction, and not its size. The other quantities are unchecked. No measured shift was compared for In. No measured shift was compared for Nd.", "limits": "There is no silicon channel, gate metal or fixed charge, and the layer was put at the interface by hand. The potentials have no explicit long-range electrostatics. PET-MAD's energies favour large dipoles more than r²SCAN's do, so it probably exaggerates differences between layers. The slab's free faces can set its gap. The melt's height is fixed by an assumed volume for each oxide, which the added thickness mostly repeats.", "note": "This is one small glass. Its step scatters from glass to glass by 0.6 to 1.2 V, depending on the layer, so only the mean of many is a prediction. A state's shares are as our DFT code divides it among the atoms, and another division would give other shares.", "caution": "Some of these results are doubtful; see the notes after them.", "zero_of_the_shifts": "The blank only adds HfO₂ to HfO₂, which should shift nothing, yet its vacuum step lies 0.26 ± 0.05 V from that of the stack with no layer, for an unknown cause. So the zero of these shifts is unsure by about that much, and those from the blank were mostly more negative than the measured ones.", "threshold_shift_of_all_cells_V": {"mean": -0.443, "standard_error": 0.072, "cells": 127, "mean_from_the_stack_with_no_layer": -0.181}, "r2SCAN": {"vacuum_step_hafnia_less_silica_eV": -1.28, "slab_gap_eV": 3.5, "highest_filled_state_shares": {"O": 0.96, "Si": 0.0, "Hf": 0.04, "In": 0.0, "Nd": 0.0}, "lowest_empty_state_shares": {"O": 0.55, "Si": 0.02, "Hf": 0.06, "In": 0.33, "Nd": 0.04}, "threshold_shift_V": -0.342, "largest_force_left_eV_per_angstrom": 0.105, "dopants": {"In": {"effective_coordination_number": 4.19, "oxygen_bond_angstrom": 2.087, "share_of_its_oxygens_on_Si": 0.5, "share_of_its_oxygens_on_Hf": 0.36}, "Nd": {"effective_coordination_number": 5.53, "oxygen_bond_angstrom": 2.404, "share_of_its_oxygens_on_Si": 0.55, "share_of_its_oxygens_on_Hf": 0.45}}, "Si_O_Si_bridges": 41, "oxygens_on_one_Si": 14, "O_O_bonds": 0}, "structure_from_the_learned_potentials": {"cell_angstrom": [10.5, 10.5, 29.0], "elements": "O Si O Si O O O Si Si Si Si O O O O O O O Si O O O O O O O O Si Si O O O Si Si Si Si O O O O O Si O Si Si O O Si O O O Si Si Si O O Si O O O O O O O O O O Si Si O O Si O O O O Hf O Hf O Hf O O O O O O O Hf O O O O Hf O Hf Hf Hf Hf Hf O O O O O O O O Hf Hf O O O O O O O O Hf Hf O O Hf O Hf O O Hf O Hf O Hf O O Hf O Hf O Hf Hf O Hf O O O O In O In Nd O In O O Nd In O Nd O O O Nd O O", "tags": "11100011011101111000110011011101001011001111000111100000000100000100000112211211111112122112122122112222121111211122211212222222211211212212112211111111111111111111", "positions_angstrom": [[1.094, 6.594, 15.395], [3.176, 2.448, 12.14], [6.411, 2.488, 10.02], [8.991, 2.382, 6.448], [5.299, 9.043, 7.348], [9.316, 6.219, 5.362], [10.061, 1.003, 12.418], [7.758, 1.048, 16.226], [4.609, 7.704, 7.931], [2.172, 5.294, 11.392], [6.272, 2.593, 11.638], [8.705, 1.271, 10.111], [9.418, 9.768, 7.71], [9.098, 3.404, 11.769], [6.94, 5.599, 9.717], [2.869, 6.768, 11.601], [4.39, 5.089, 9.698], [3.86, 3.095, 8.236], [1.38, 1.75, 6.808], [6.755, 5.609, 5.355], [2.788, 4.046, 12.275], [4.898, 7.596, 9.514], [10.026, 8.776, 5.362], [5.055, 3.831, 6.096], [6.635, 4.089, 12.212], [8.109, 1.056, 17.856], [8.08, 2.36, 7.802], [5.49, 6.198, 10.196], [9.956, 6.414, 11.004], [1.742, 9.998, 10.165], [10.437, 7.407, 7.56], [4.835, 2.274, 12.338], [5.292, 5.45, 6.029], [2.692, 6.386, 6.38], [2.543, 0.732, 9.526], [8.342, 5.941, 8.988], [5.679, 6.511, 11.749], [9.67, 5.469, 9.719], [0.071, 2.704, 6.721], [8.96, 0.892, 5.744], [1.982, 4.614, 9.905], [8.899, 1.753, 11.677], [0.658, 5.745, 11.839], [0.278, 7.961, 14.853], [9.948, 10.167, 6.212], [8.339, 5.241, 7.548], [8.464, 3.611, 5.53], [7.469, 1.596, 9.1], [8.119, 2.723, 19.739], [7.352, 1.562, 12.302], [2.623, 1.546, 13.345], [4.161, 2.634, 6.714], [5.199, 0.071, 7.863], [8.218, 5.172, 5.928], [0.951, 0.298, 6.209], [2.693, 2.35, 6.042], [10.4, 7.28, 5.929], [2.547, 5.174, 7.473], [3.906, 0.121, 8.841], [10.261, 7.933, 10.252], [8.208, 7.57, 8.829], [5.4, 6.366, 7.396], [3.919, 6.022, 5.345], [6.625, 0.3, 8.57], [1.715, 1.569, 8.371], [2.872, 1.858, 10.672], [4.995, 1.237, 6.736], [9.597, 8.398, 8.56], [3.162, 4.442, 8.8], [3.12, 7.67, 7.274], [1.366, 6.71, 5.528], [8.211, 4.58, 12.476], [0.258, 7.994, 18.096], [1.828, 9.751, 23.65], [1.828, 6.253, 23.655], [0.117, 2.774, 20.005], [4.052, 4.512, 19.402], [1.826, 2.751, 23.651], [6.704, 9.721, 18.373], [0.166, 6.269, 20.057], [4.083, 1.012, 19.55], [5.35, 9.69, 20.005], [2.784, 4.906, 17.485], [5.392, 6.225, 19.876], [5.509, 0.993, 18.178], [4.233, 4.504, 21.641], [2.785, 7.742, 17.625], [9.482, 4.509, 21.64], [2.978, 8.002, 23.226], [0.169, 9.759, 19.989], [3.072, 2.631, 18.807], [9.486, 8.001, 21.642], [0.326, 0.832, 17.9], [2.975, 1.002, 23.223], [6.753, 1.004, 21.838], [1.406, 9.737, 17.693], [0.392, 9.751, 22.121], [5.643, 6.253, 22.125], [4.05, 7.997, 19.439], [9.3, 8.079, 19.523], [9.479, 1.008, 21.638], [1.508, 4.504, 21.836], [9.519, 9.755, 23.589], [9.517, 2.756, 23.591], [5.69, 8.752, 14.33], [9.52, 6.253, 23.597], [7.938, 8.068, 17.847], [5.469, 4.475, 17.955], [2.538, 2.707, 16.736], [9.341, 4.43, 19.519], [6.757, 4.504, 21.835], [0.926, 3.092, 15.66], [8.017, 4.425, 17.83], [6.766, 6.199, 16.136], [4.229, 1.003, 21.641], [7.08, 6.253, 23.654], [4.27, 9.754, 23.599], [8.236, 4.538, 14.089], [6.716, 2.795, 18.33], [8.224, 1.004, 23.223], [8.15, 9.811, 19.732], [4.27, 6.251, 23.594], [8.229, 8.002, 23.225], [1.512, 8.002, 21.835], [2.975, 4.501, 23.225], [7.076, 2.755, 23.652], [6.76, 8.002, 21.837], [5.639, 2.754, 22.125], [7.078, 9.752, 23.652], [9.571, 1.044, 19.49], [9.245, 7.47, 15.139], [5.64, 9.752, 22.126], [5.339, 2.836, 19.994], [3.324, 9.263, 13.086], [0.39, 2.754, 22.122], [4.282, 6.034, 14.488], [8.227, 4.504, 23.224], [1.504, 1.002, 21.834], [1.367, 6.303, 18.449], [0.392, 6.254, 22.125], [2.643, 0.629, 16.418], [6.778, 6.247, 18.202], [4.234, 8.009, 21.644], [4.266, 2.753, 23.593], [6.816, 2.388, 16.178], [8.666, 6.087, 11.979], [4.542, 7.558, 13.014], [0.1, 4.833, 17.944], [3.11, 6.449, 16.008], [9.776, 4.835, 15.788], [0.794, 9.241, 15.749], [1.785, 8.698, 11.729], [8.201, 6.256, 19.648], [5.464, 8.033, 18.029], [5.857, 4.33, 14.958], [7.296, 8.112, 15.45], [8.941, 1.091, 15.211], [4.328, 0.319, 14.597], [2.893, 6.231, 19.77], [6.879, 10.141, 16.221], [4.065, 2.871, 15.565], [0.536, 0.892, 14.456], [2.945, 9.864, 19.12], [0.47, 8.428, 13.314]]}, "structure_after_r2SCAN": {"cell_angstrom": [10.5, 10.5, 29.0], "elements": "O Si O Si O O O Si Si Si Si O O O O O O O Si O O O O O O O O Si Si O O O Si Si Si Si O O O O O Si O Si Si O O Si O O O Si Si Si O O Si O O O O O O O O O O Si Si O O Si O O O O Hf O Hf O Hf O O O O O O O Hf O O O O Hf O Hf Hf Hf Hf Hf O O O O O O O O Hf Hf O O O O O O O O Hf Hf O O Hf O Hf O O Hf O Hf O Hf O O Hf O Hf O Hf Hf O Hf O O O O In O In Nd O In O O Nd In O Nd O O O Nd O O", "tags": "11100011011101111000110011011101001011001111000111100000000100000100000112211211111112122112122122112222121111211122211212222222211211212212112211111111111111111111", "positions_angstrom": [[0.967, 6.947, 15.357], [3.179, 2.566, 12.049], [6.372, 2.472, 9.96], [8.991, 2.382, 6.448], [5.299, 9.043, 7.348], [9.316, 6.219, 5.362], [10.117, 1.02, 12.285], [7.559, 1.494, 15.716], [4.609, 7.704, 7.931], [2.187, 5.399, 11.313], [6.261, 2.573, 11.572], [8.704, 1.282, 10.066], [9.418, 9.768, 7.71], [9.078, 3.434, 11.716], [6.946, 5.57, 9.709], [2.804, 6.912, 11.394], [4.392, 5.082, 9.69], [3.86, 3.095, 8.236], [1.38, 1.75, 6.808], [6.755, 5.609, 5.355], [2.892, 4.178, 12.177], [4.932, 7.591, 9.51], [10.026, 8.776, 5.362], [5.055, 3.831, 6.096], [6.592, 4.102, 12.061], [7.896, 1.471, 17.354], [8.08, 2.36, 7.802], [5.501, 6.176, 10.178], [9.982, 6.46, 10.971], [1.693, 10.074, 10.087], [10.437, 7.407, 7.56], [4.826, 2.271, 12.3], [5.292, 5.45, 6.029], [2.692, 6.386, 6.38], [2.557, 0.774, 9.504], [8.342, 5.941, 8.988], [5.648, 6.488, 11.741], [9.7, 5.505, 9.688], [0.071, 2.704, 6.721], [8.96, 0.892, 5.744], [1.963, 4.641, 9.869], [8.912, 1.769, 11.623], [0.664, 5.755, 11.816], [0.126, 8.231, 14.652], [9.948, 10.167, 6.212], [8.339, 5.241, 7.548], [8.464, 3.611, 5.53], [7.463, 1.593, 9.078], [7.964, 3.166, 19.205], [7.356, 1.573, 12.226], [2.525, 1.712, 13.223], [4.161, 2.634, 6.714], [5.199, 0.071, 7.863], [8.218, 5.172, 5.928], [0.951, 0.298, 6.209], [2.693, 2.35, 6.042], [10.4, 7.28, 5.929], [2.547, 5.174, 7.473], [3.906, 0.121, 8.841], [10.264, 7.978, 10.199], [8.208, 7.57, 8.829], [5.4, 6.366, 7.396], [3.919, 6.022, 5.345], [6.625, 0.3, 8.57], [1.715, 1.569, 8.371], [2.912, 1.939, 10.596], [4.995, 1.237, 6.736], [9.597, 8.398, 8.56], [3.162, 4.442, 8.8], [3.12, 7.67, 7.274], [1.366, 6.71, 5.528], [8.159, 4.627, 12.339], [0.065, 8.424, 17.624], [1.684, 10.21, 23.12], [1.685, 6.712, 23.124], [-0.041, 3.204, 19.485], [3.89, 4.979, 18.898], [1.683, 3.21, 23.121], [6.539, 10.19, 17.87], [0.001, 6.713, 19.53], [3.924, 1.472, 19.04], [5.217, 10.155, 19.488], [2.702, 5.343, 17.038], [5.235, 6.69, 19.349], [5.314, 1.442, 17.646], [4.09, 4.963, 21.111], [2.625, 8.265, 17.187], [9.339, 4.968, 21.11], [2.835, 8.461, 22.696], [0.06, 10.237, 19.412], [2.913, 3.1, 18.367], [9.343, 8.46, 21.111], [0.07, 1.266, 17.31], [2.832, 1.461, 22.693], [6.61, 1.463, 21.307], [1.202, 10.178, 17.385], [0.249, 10.21, 21.591], [5.5, 6.712, 21.595], [3.892, 8.46, 18.944], [9.106, 8.502, 19.007], [9.336, 1.467, 21.108], [1.364, 4.963, 21.306], [9.376, 10.214, 23.059], [9.374, 3.215, 23.061], [5.637, 9.098, 13.852], [9.377, 6.712, 23.066], [7.752, 8.531, 17.331], [5.326, 4.918, 17.454], [2.474, 3.186, 16.296], [9.185, 4.872, 19.009], [6.614, 4.964, 21.305], [0.837, 3.5, 15.226], [7.886, 4.886, 17.303], [6.464, 6.642, 15.646], [4.086, 1.462, 21.111], [6.936, 6.712, 23.124], [4.126, 10.213, 23.068], [8.079, 4.69, 13.938], [6.548, 3.247, 17.804], [8.081, 1.463, 22.692], [8.005, 10.257, 19.229], [4.126, 6.71, 23.064], [8.086, 8.461, 22.695], [1.369, 8.462, 21.305], [2.832, 4.96, 22.695], [6.933, 3.214, 23.122], [6.616, 8.461, 21.307], [5.496, 3.213, 21.594], [6.935, 10.211, 23.121], [9.387, 1.507, 18.946], [9.106, 7.712, 14.944], [5.497, 10.211, 21.596], [5.202, 3.279, 19.475], [3.143, 9.409, 13.02], [0.247, 3.213, 21.592], [4.039, 6.317, 14.093], [8.084, 4.963, 22.694], [1.361, 1.462, 21.304], [1.198, 6.737, 17.911], [0.249, 6.713, 21.595], [2.493, 1.06, 16.116], [6.597, 6.678, 17.677], [4.091, 8.468, 21.114], [4.123, 3.212, 23.063], [6.637, 2.834, 15.696], [8.652, 6.137, 11.881], [4.461, 7.823, 12.677], [0.01, 5.176, 17.515], [3.093, 6.963, 15.652], [9.728, 5.187, 15.393], [0.628, 9.62, 15.362], [1.631, 8.845, 11.652], [8.033, 6.707, 19.122], [5.274, 8.51, 17.497], [5.7, 4.73, 14.495], [7.195, 8.504, 15.018], [8.774, 1.518, 14.753], [4.225, 0.537, 14.391], [2.72, 6.698, 19.259], [6.635, 10.612, 15.694], [3.994, 3.259, 15.158], [0.453, 1.291, 14.376], [2.774, 10.312, 18.745], [0.279, 8.322, 13.057]]}, "notes_on_the_results": {"known_limit": "Where our DFT code holds a lanthanide's 4f shell in the core, it uses pslibrary's PAW files with an added f projector. That projector was set by agreement with VASP, so a repeat in VASP isn't wholly independent. "}, "run_times": ["melt and quench of 2 cells with the learned potential PET-MAD, 64 runs (164 atoms): 2,757 to 4,960 s each on 4 vCPUs (AMD EPYC, Intel Xeon).", "r²SCAN relaxation in our DFT code, 127 runs (164 atoms): 118 to 1,465 s each on 16 vCPUs (AMD EPYC, Intel Xeon).", "HSE06 single point in our DFT code, 4 runs (164 atoms): 840 to 1,235 s each on 16 vCPUs (Intel Xeon)."]}